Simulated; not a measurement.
{"film": "MoSi2", "face": "tetragonal MoSi₂(110)", "precursor": "MoCl5", "co_reactants": ["SiH3Cl"], "about": "A calculated cycle of thermal atomic layer deposition (ALD), in growth on one face of the film itself, so it says nothing of nucleation on another material. Its values are calculated, and use a measurement only where they say so. The precursor and the process may never have been tried, and volatility wasn't calculated. * marks an adsorbed species, (g) a gas and (s) a solid. Formulas show which atoms are joined, and no multiple bonds.", "caveat": "In rev-vdW-DF2's tests of this slab with Cl, CO and an adatom, a finer k-mesh than the energies' moved an energy of adsorption by up to 0.005 eV (0.2%), a wider cell (where the site was the same) by 0.007 eV (0.3%), and more held layers by 0.04 eV (2.1%), where the percentages are of those energies' mean size. The film is taken to be this form of the crystal, though it may grow in another, or be amorphous.", "series": ["Thermal ALD on tetragonal MoSi₂(110) with SiH3Cl, in which the metal's precursor changes", "Thermal ALD on tetragonal MoSi₂(110) from MoCl5, in which the co-reactant changes", "Thermal ALD from MoCl5 and SiH3Cl, in which the film or its face changes"], "conditions": "MoCl5 at 10 Pa for 2 s, then SiH3Cl at 100 Pa for 10 s, each followed by 5 s in vacuum.", "method": {"slab": "The slab was cut from the crystal at rev-vdW-DF2's lattice (a = 3.215, c = 7.867 Å), and is 6.8 Å thick, with its lowest 50% of atoms held and Mo and Si outermost. In rev-vdW-DF2 its surface energy is 8% above that of the lowest face that was tried, (112), at chemical potentials midway between those of the film's equilibria with its two neighbouring solids.", "dft": "Plane-wave PAW DFT in our DFT code. Each adsorbed fragment and each step was calculated alone on a slab about 11 to 14 Å wide. Learned potentials proposed poses and paths, and rev-vdW-DF2 gave the structures and the adsorbates' harmonic vibrations. r²SCAN+rVV10, optB88-vdW and RPBE are single points on those. optB88-vdW is close kin to rev-vdW-DF2, so their agreement shows little. RPBE has no dispersion, and can leave a molecule unbound on those structures, which acts as a false barrier to its landing, so its kinetics means little for bulky precursors.", "network": "The steps were listed by rule: the loss of each ligand, the scissions of small fragments, chosen transfers of H and of ligands, and the ways to volatile products. A step outside that list may be faster. A metal complex or silane that any of our cycles doses is taken only in the pose in which it lands, even where a step makes it on the face. Some have a form that is lower by 0.2 to about 2 eV, so such a step can be far too slow.", "rates": "Harmonic transition-state theory, on the adsorbates' own modes less a saddle's lowest, with those under 50 cm⁻¹ raised to that, and ideal gases with their full entropy. There's no tunnelling, and equivalent paths count once. Diffusion and a molecule's landing in its adsorbed state are assumed to have no barrier. An atom joins or leaves a solid, with no barrier, as a bare adatom. On a flat face a lone one usually lies well above the solid, so the last ligand may leave more easily at a real step or island. A metal atom can also do so with one of the face's O, as at a kink, and in a further run with one halogen. Either can give etching, which may or may not be real. Where DFT's layers of a compound film's own elements, or of Al or Zn, gather into islands, atoms also pass straight between those and the solids, which can speed etching as well as growth, though a step's values are a lone adatom's. Other atoms first have to leave theirs.", "simulation": "Our own mean-field rate equations, with 15 sites a nm² and nothing fitted to measurements, ran from the clean face for up to 100 cycles. Residues can go on building up for thousands, so even a growth that isn't marked as still changing may later fall, or stop. By-products never return, one with a metal, Si or B but no C or H leaves no faster than its vapour pressure in that functional allows (where it isn't also a reactant, and the calculated solids and 100 Pa of O2 can make it up; RPBE's is often many powers of ten above the others', and can give false etching), and the face keeps its structure. In a cycle, residues stay on top and block the face, and a solid that their chemical potentials favour is only noted. The precursor was also run by itself, on the steps that all its cycles on this face share, and once more with its metal's carbides, nitrides, oxides and phosphides free to grow and one atomic layer of the film within reach. Any carbon of its own can also become graphite, with no barrier, in a third such run, and in no other. In those three its own O, and its N except on a nitride, are crowded as its other fragments are. No other solid has a surface of its own, so the model can miss the growth of an oxide that ends a real window. The cycles ended sooner only where they repeated exactly, or were very slow to integrate. Any others are marked as still changing if their deposit varied by over 5% plus 0.005 atoms a nm² in the last 30, unless they swing. A swing's mean can depend on the time steps. The metal and each calculated compound of the film's two elements can grow, with no barrier to nucleation or to mixing, though a bare metal atom reaches a compound only through its pure solid, and one atomic layer of the earlier film can react in each cycle, or in the whole of a reactant's run by itself. Many windows rest on that depth. Si or B that nothing takes up stays adsorbed, so its dose limits itself by assumption. Bare foreign adatoms that are under 1e-20 a site name no solid, unless the face also holds islands of them, or bare carbon chains.", "crowding": "A fragment's binding weakens as in DFT's layers of it, or of one with the same two or more atoms other than H, and steeply beyond the densest, which a small cell can make too sharp for a large ligand. Any other, and NH3, is raised by the layer's spreading pressure times its van der Waals footprint, and if it's volatile by at most its binding. Any attraction in DFT's layers is left out, unless single atoms gather into islands. A gas with a calculated vapour pressure counts as volatile above 1e-4 Pa, a sharp switch that can itself start or stop the growth. Only this cycle's own layers lend their curves, so another cycle on this face may crowd the same fragment differently. A molecule that may lie on top of the layer takes almost no room, so one that evaporates slowly can pile up past a layer. A metal complex's saddle is raised as its reactants are, and any other by the mean of its two sides. There are no hydrogen bonds between unlike species, so NH3 and H2O are hindered too much. In 5678 of our rev-vdW-DF2 calculations of a fragment or a saddle in a layer of another, made after this rule was chosen, the mean rise was 0.52 eV, and 0.80 eV by this rule, whose mean error was 0.50 eV (77% of the rises' mean size). 40% of those layers were of O, CO, Cl or F, and 75% on pure metals. A full layer can jam, since a step's products need their whole size in it, which can give a false lack of growth. Growth can be very sensitive to those sizes: making one residue 7% smaller cut one cycle's a hundredfold, and giving fragments that differ only in H their own sizes, in place of one, moved some onsets by over 200 K, in several functionals alike. The model also assumes that H crowds only H, that bare metal atoms crowd only each other, that a co-reactant's own O, N, halogen, Si, B, Al or Zn species crowd only each other (but for O beside a halide or oxide precursor), and that all the rest crowd each other. In DFT's layers those groups do crowd each other. The assumption stands in for a real layer's defects and for reactions on top of it, so the groups' amounts can add up to more than a real face holds. One further run has a single group."}, "checks_against_measurements": ["This model missed our pass mark against published processes (70% of each outcome right, and temperatures within 50 K, better than guessing their median and 75% in order). So did an earlier version, whose cases guided its changes. It ran at its own doses, on flat faces, and is fitted to no case, but wasn't built blind to any. Growth counted, self-limited or not, at any temperature that the paper tried, unless one foreign solid stayed favoured. The figures are rev-vdW-DF2's. Its new cases are too few for a pass. Of 6 processes that grew the metal, it grew it in 3, but all of those are just old cases with one more dose. In 6 that grew an oxide or a nitride, it grew no metal, but nothing else either. For 7 precursors, its temperatures of decomposition were a mean 219 K from the published ones (42% of the absolute temperature; +162 K with its sign), or 120 K (23%; +40 K) if their carbon can become graphite, against 85 K for guessing their median. Many of the published ones are only upper bounds, and one is disputed. On the old cases, which are no test of the changes, it grew the metal in 19 of the 24 that did (RPBE in 4, and rev-vdW-DF2 in 2 if every adsorbate crowds every other), and wrongly in 3 of the 11 that didn't. It was off by 78 K (16%; +58 K) in 18 lowest reported temperatures of growth, against 47 K for guessing, and by 267 K (50%; +255 K) in 8 of decomposition, or 126 K (24%; +37 K) with graphite, against 86 K. Temperatures outside 50 to 650 °C count as those ends, and without graphite 9 of the 15 precursors didn't decompose below 650 °C. Most of the processes that grew the metal burn the ligands of Ru, Rh or Ir, and none confirms the model's growth from a chloride, or of a silicide or an aluminide.", "The model also missed our pass mark on published processes for Co, Cu, Ni, Pt, W and four nitrides, with no silicide or aluminide among them. They were listed beforehand, but the model was then changed after runs on closely related cycles, and a few weren't calculated. In rev-vdW-DF2 it grew the metal in 13 of 15 that did (7 if every adsorbate crowds every other, and 4 in RPBE), though two of those were only a Cu precursor's own decomposition. The count stayed at 13 until more of nitrogen's steps were added, which made it 14, but that came after these results had been seen, so the gain is no test. It grew the metal in just 2 of 12 more that had been set aside as poorer tests. It grew a conducting nitride in 2 of 10 that did, and only from 450 °C. Of 28 that gave an oxide, another nitride or nothing, it wrongly grew the conductor in 11 (4 with that crowding), and nothing in 14. With O₂ or O₃ as the only co-reactant, all 12 processes of Co, Cu, Ni and W really gave oxides, but it gave the metal in 7. It was off by a mean 122 K (23% of the absolute temperature; +89 K with its sign) in 11 lowest reported temperatures of growth, most of all on the nitrides, against 79 K for guessing their median. In 11 temperatures of decomposition, many only bounds and none on Cu or Ni, it was off by 264 K (51%; +264 K), or 135 K (26%; +84 K) with graphite, against 66 K. Those figures count as 650 °C the 2 that didn't grow below that, and the 7 that didn't decompose (1 with graphite).", "Against the tabulated enthalpies of 26 whole reactions of 12 precursors (halides, carbonyls and RuO₄), for each molecule of precursor, the mean absolute error was 1.57 eV (47% of the mean size) in rev-vdW-DF2, 1.59 (47%) in r²SCAN+rVV10, 1.94 (57%) in optB88-vdW and 1.76 (52%) in RPBE. Every one was too far uphill in every method, so the methods' spread doesn't show this error. VASP repeated three of them in all but RPBE, and was a further 0.05 to 0.36 eV uphill (2% to 13% of the error). In rev-vdW-DF2, 93 differences between them of over 0.3 eV (5.1 on average) were 15% off, and 95% had the right sign. So rev-vdW-DF2 missed our pass mark (0.5 eV and 15%). For 3 that burn two precursors' ligands, the mean absolute error was 5.53 eV (8.9% of the mean size) in rev-vdW-DF2, 4.46 (7.1%) in r²SCAN+rVV10, 5.67 (9.1%) in optB88-vdW and 4.88 (7.8%) in RPBE. So rev-vdW-DF2 missed our pass mark (the same).", "Against 15 barriers of small molecules on Ru, Rh, Ir and NiAl, derived from measurements (three are those of functionals that match molecular beams, one of them RPBE), the mean absolute error was 0.41 eV (46% of the mean size) in rev-vdW-DF2, 0.50 (55%) in r²SCAN+rVV10, 0.35 (39%) in optB88-vdW and 0.16 (18%) in RPBE. On average rev-vdW-DF2 put the 7 from the gas 0.56 eV (77%) too low, the 5 splittings on the surface 0.29 eV (31%) too low and the 3 recombinations 0.28 eV (22%) too high. In rev-vdW-DF2, 29 differences between them of over 0.2 eV (0.87 on average) were 58% off, and 86% had the right sign. So rev-vdW-DF2 missed our pass mark (0.2 eV and 25%, with differences under 50% off and 85% right in sign). RPBE met it. Trends between faces are barely tested. No measured case had a halogen, a precursor or a large ligand, or was on Mo or a silicide.", "Against 9 binding energies of H, O and small molecules on Ru, Rh and Ir, derived from measurements, the mean absolute error was 0.33 eV (29% of the mean size) in rev-vdW-DF2, 0.49 (43%) in r²SCAN+rVV10, 0.33 (29%) in optB88-vdW and 0.29 (25%) in RPBE. In rev-vdW-DF2, all of them were too strong. RPBE's error is mostly that of NH₃ and two alkanes, which it binds too weakly or not at all. In rev-vdW-DF2, 7 differences between them of over 0.2 eV (0.61 on average) were 25% off, and 100% had the right sign. So rev-vdW-DF2 missed our pass mark (0.2 eV and 25%, with differences under 50% off and 85% right in sign). Trends between faces are barely tested. No measured case had a halogen, a precursor or a large ligand, or was on Mo or a compound."], "this_network": {"fragments": 26, "steps": {"with a saddle": 29, "with no saddle on their lowest proposed path": 2, "with an estimated top": 2, "dropped, since a fragment of theirs falls apart by itself": 1}, "layers": 7}, "how_steps_are_given": "Each functional's list is the reaction energy and the barrier (electronic, in eV), and log10 of the rate constant per second at 200, 300 and 400 °C. All are for the bare face, and count from reactants that lie apart, so crowding changes them. A rate is the constant times each reactant's coverage, and a landing's is for one site at its dose's pressure. The bonds and the prefactor are rev-vdW-DF2's, and the prefactor goes with the electronic barrier at 300 °C. The lists of fastest steps rank only scissions, chosen transfers and desorption, and not additions or most other reverse steps, which may be faster.", "cycle": {"simulation": "rev-vdW-DF2's at 375 °C", "outcome": "self-limited growth; a dose converts or removes nearly all of the main solid within reach, so the amounts may depend on that assumed depth", "its last cycle's balance for each Mo atom, to two figures, without traces but with side reactions, which an endless supply of gas can make huge": "5400 MoCl5(g) + 28 SiH3Cl(g) → MoSi2(s) + 5400 MoCl4(g) + 17 SiCl4(g) + 0.21 SiHCl3(g) + 1.6 SiH2Cl2(g) + 8 SiCl2(g) + 2700 Cl2(g) + 41 H2(g)", "doubt": "For its gases to leave at 375 °C, the model's crowding has to weaken their binding: MoCl4's by at least 2.5 eV and Cl2's by at least 2.5 eV. On a real face they may stay, or react in another way.", "route": "One closed route along that cycle's net flows, for one unit of MoSi2. Others run beside it, so its net reaction needn't be the balance.", "net": {"reaction": "MoCl5(g) + 13/3 SiH3Cl(g) → MoSi2(s) + 7/3 SiCl4(g) + 13/2 H2(g)", "electronic energy, and free energy at 200, 300 and 400 °C with each gas at 1 bar, in eV": {"rev-vdW-DF2": [-5.23, -6.64, -6.89, -7.15], "r²SCAN+rVV10": [-5.4, -6.81, -7.06, -7.31], "optB88-vdW": [-4.55, -5.95, -6.2, -6.46], "RPBE": [-4.37, -5.78, -6.03, -6.28]}, "agreement": "The functionals agree on the sign at 300 °C, where they differ by up to 1.03 eV, or 16% of its mean size.", "by_other_methods": {"about": "Enthalpy at 298 K, partly from measurement. The gases and the solid's free atoms are in each method, in Gaussians, with rev-vdW-DF2's vibrations. The atoms condense by their elements' measured enthalpies of sublimation (CRC Handbook, 2000), and a compound forms from its elements in rev-vdW-DF2. It has no spin–orbit coupling, whose lowering of a heavy atom would put deposition further downhill. No rate or simulation uses it. Against the tabulated enthalpies of 12 reductions of gaseous halides and oxides by H₂, the mean absolute error was 0.46 eV (20% of the mean size) in ωB97M-V, 0.55 (23%) in ωB97M(2) and 0.35 (15%) in CCSD(T). So ωB97M-V missed our pass mark (0.5 eV and 15%). On the 26 reactions by which the slabs' methods were checked, the mean absolute error was 0.72 eV (21% of the mean size) in ωB97M-V, 0.85 (25%) in ωB97M(2) and 0.32 (9.4%) in CCSD(T). On the 3 that burn ligands, the mean absolute error was 1.68 eV (2.7% of the mean size) in ωB97M-V, 1.68 (2.7%) in ωB97M(2) and 0.32 (2.1%) in CCSD(T) (on the 1 that gave a value). No scored case had Rh or Ir.", "enthalpy_at_25_°C_eV": {"CCSD(T)": -7.09, "ωB97M-V": -7.03, "ωB97M(2)": -6.54}}}, "doses": [{"dose": "MoCl5", "sum": "MoCl5(g) + 5/4 Si* → Mo(s) + 5/4 SiCl4(g)", "steps": [{"step": "MoCl5(g) → MoCl5*", "rev-vdW-DF2": [-5.8, 0.0, 3.7, 3.6, 3.6], "r²SCAN+rVV10": [-6.05, 0.0, 3.7, 3.6, 3.6], "optB88-vdW": [-5.74, 0.0, 3.7, 3.6, 3.6], "RPBE": [-3.82, 0.0, 3.7, 3.6, 3.6]}, {"step": "MoCl5* → MoCl4* + Cl*", "rev-vdW-DF2": [-0.53, 0.42, 8.6, 9.3, 9.9], "r²SCAN+rVV10": [-0.57, 0.41, 8.6, 9.4, 10.0], "optB88-vdW": [-0.55, 0.39, 8.8, 9.6, 10.1], "RPBE": [-0.53, 0.3, 9.8, 10.4, 10.8], "bonds_at_the_saddle": "Mo–Cl 3.73 Å", "log10_prefactor": 13.0}, {"step": "MoCl4* → MoCl3* + Cl*", "rev-vdW-DF2": [0.39, 0.67, 6.2, 7.4, 8.3], "r²SCAN+rVV10": [0.32, 0.59, 7.0, 8.1, 8.9], "optB88-vdW": [0.33, 0.63, 6.6, 7.8, 8.6], "RPBE": [0.2, 0.57, 7.2, 8.3, 9.0], "bonds_at_the_saddle": "Mo–Cl 3.41 Å", "log10_prefactor": 13.3}, {"step": "MoCl3* → MoCl2* + Cl*", "note": "Its lowest proposed path only rose, with no saddle, so the barrier is a lower bound for that path.", "rev-vdW-DF2": [-0.01, 0.07, 11.7, 11.8, 11.9], "r²SCAN+rVV10": [0.03, 0.05, 11.8, 11.9, 12.0], "optB88-vdW": [-0.03, 0.06, 11.8, 11.9, 11.9], "RPBE": [-0.09, 0.07, 11.7, 11.8, 11.9], "log10_prefactor": 12.4}, {"step": "MoCl2* → MoCl* + Cl*", "rev-vdW-DF2": [0.58, 0.82, 4.2, 5.7, 6.8], "r²SCAN+rVV10": [0.88, 1.15, 0.7, 2.8, 4.3], "optB88-vdW": [0.52, 0.79, 4.5, 5.9, 7.0], "RPBE": [0.34, 0.67, 5.8, 7.0, 7.9], "bonds_at_the_saddle": "Mo–Cl 3.29 Å", "log10_prefactor": 12.9}, {"step": "MoCl* → Mo* + Cl*", "rev-vdW-DF2": [0.68, 0.84, 3.5, 5.0, 6.1], "r²SCAN+rVV10": [0.81, 0.96, 2.2, 4.0, 5.2], "optB88-vdW": [0.68, 0.85, 3.4, 4.9, 6.0], "RPBE": [0.89, 1.07, 1.0, 3.0, 4.4], "bonds_at_the_saddle": "Mo–Cl 3.49 Å", "log10_prefactor": 12.4}, {"step": "Cl* + Si* → SiCl*", "times": "5/4", "rev-vdW-DF2": [0.42, 7.7, 8.5, 9.1], "r²SCAN+rVV10": [0.35, 0.54, 6.9, 7.9, 8.6], "optB88-vdW": [0.45, 0.48, 7.5, 8.4, 9.0], "RPBE": [0.19, 0.48, 7.5, 8.4, 9.0], "bonds_at_the_saddle": "Si–Cl 2.66 Å", "log10_prefactor": 12.6}, {"step": "SiCl* + Cl* → SiCl2*", "times": "5/4", "rev-vdW-DF2": [0.3, 0.42, 7.6, 8.4, 9.0], "r²SCAN+rVV10": [0.27, 0.44, 7.5, 8.3, 8.9], "optB88-vdW": [0.32, 0.44, 7.5, 8.3, 8.8], "RPBE": [0.35, 0.5, 6.8, 7.7, 8.4], "bonds_at_the_saddle": "Cl–Si 2.73 Å", "log10_prefactor": 12.2}, {"step": "SiCl2* + Cl* → SiCl3*", "times": "5/4", "rev-vdW-DF2": [0.19, 0.24, 10.2, 10.6, 10.9], "r²SCAN+rVV10": [0.36, 0.37, 8.8, 9.5, 10.0], "optB88-vdW": [0.2, 0.2, 10.5, 10.9, 11.2], "RPBE": [0.32, 0.32, 9.3, 10.0, 10.4], "bonds_at_the_saddle": "Si–Cl 2.83 Å", "log10_prefactor": 12.7}, {"step": "SiCl3* + Cl* → SiCl4*", "times": "5/4", "rev-vdW-DF2": [0.75, 4.3, 5.7, 6.7], "r²SCAN+rVV10": [0.47, 0.72, 4.6, 5.9, 6.9], "optB88-vdW": [0.45, 0.73, 4.5, 5.9, 6.9], "RPBE": [0.51, 0.75, 4.3, 5.7, 6.7], "bonds_at_the_saddle": "Si–Cl 4.05 Å", "log10_prefactor": 12.3}, {"step": "SiCl4* → SiCl4(g)", "times": "5/4", "rev-vdW-DF2": [1.82, 1.82, -3.1, 0.2, 2.4], "r²SCAN+rVV10": [1.62, 1.62, -0.9, 1.9, 3.9], "optB88-vdW": [1.85, 1.85, -3.3, -0.1, 2.2], "RPBE": [0.37, 0.37, 12.5, 13.0, 13.1], "log10_prefactor": 16.2}, {"step": "Mo* → Mo(s)", "reaction_energy_eV": {"rev-vdW-DF2": -1.89, "r²SCAN+rVV10": -2.04, "optB88-vdW": -1.8, "RPBE": -1.8}}]}, {"dose": "SiH3Cl", "sum": "Mo(s) + 13/3 SiH3Cl(g) → MoSi2(s) + 13/12 SiCl4(g) + 13/2 H2(g) + 5/4 Si*", "steps": [{"step": "SiH3Cl(g) → SiH3Cl*", "times": "13/3", "rev-vdW-DF2": [-1.61, 0.0, 5.0, 5.0, 4.9], "r²SCAN+rVV10": [-1.63, 0.0, 5.0, 5.0, 4.9], "optB88-vdW": [-1.52, 0.0, 5.0, 5.0, 4.9], "RPBE": [-0.71, 0.0, 5.0, 5.0, 4.9]}, {"step": "SiH3Cl* → SiH2Cl* + H*, with no saddle by assumption", "times": "13/3", "note": "Many starts of SiH3Cl* fell apart as they relaxed on the learned potential PET-MAD, so the simulation lets it split and rejoin with no saddle, beside any path that has one. DFT didn't test that.", "reaction_energy_eV": {"rev-vdW-DF2": 0.14, "r²SCAN+rVV10": 0.14, "optB88-vdW": 0.14, "RPBE": 0.02}}, {"step": "SiH2Cl* → SiHCl* + H*", "times": "13/3", "rev-vdW-DF2": [-0.11, 0.24, 10.9, 11.3, 11.5], "r²SCAN+rVV10": [-0.18, 0.23, 10.9, 11.3, 11.6], "optB88-vdW": [-0.06, 0.27, 10.6, 11.0, 11.3], "RPBE": [-0.09, 0.32, 10.1, 10.6, 11.0], "bonds_at_the_saddle": "Si–H 2.83 Å", "log10_prefactor": 13.4}, {"step": "SiHCl* → SiCl* + H*", "times": "13/3", "note": "Its lowest proposed path had no saddle. Any further barrier is the height of a pose on that path over the lowest one.", "rev-vdW-DF2": [0.07, 0.07, 13.0, 13.1, 13.1], "r²SCAN+rVV10": [0.12, 0.12, 12.8, 13.0, 13.1], "optB88-vdW": [0.05, 0.05, 13.0, 13.1, 13.1], "RPBE": [0.07, 0.07, 13.0, 13.1, 13.1], "log10_prefactor": 13.7}, {"step": "SiCl* → Cl* + Si*", "times": "13/4", "rev-vdW-DF2": [-0.42, 0.04, 11.9, 12.0, 12.0], "r²SCAN+rVV10": [-0.35, 0.18, 10.4, 10.7, 11.0], "optB88-vdW": [-0.45, 0.02, 12.1, 12.1, 12.2], "RPBE": [-0.19, 0.29, 9.3, 9.8, 10.2], "bonds_at_the_saddle": "Si–Cl 2.66 Å", "log10_prefactor": 12.3}, {"step": "SiCl* + Cl* → SiCl2*", "times": "13/12", "values": "as above"}, {"step": "SiCl2* + Cl* → SiCl3*", "times": "13/12", "values": "as above"}, {"step": "SiCl3* + Cl* → SiCl4*", "times": "13/12", "values": "as above"}, {"step": "SiCl4* → SiCl4(g)", "times": "13/12", "values": "as above"}, {"step": "3 Mo(s) + Si* → Mo3Si(s)", "times": "1/3", "reaction_energy_eV": {"rev-vdW-DF2": -0.9, "r²SCAN+rVV10": -1.05, "optB88-vdW": -0.75, "RPBE": -0.99}}, {"step": "5/4 Mo3Si(s) + Si* → 3/4 Mo5Si3(s)", "times": "4/15", "reaction_energy_eV": {"rev-vdW-DF2": -0.4, "r²SCAN+rVV10": -0.45, "optB88-vdW": -0.32, "RPBE": -0.5}}, {"step": "1/7 Mo5Si3(s) + Si* → 5/7 MoSi2(s)", "times": "7/5", "reaction_energy_eV": {"rev-vdW-DF2": -0.23, "r²SCAN+rVV10": -0.28, "optB88-vdW": -0.11, "RPBE": -0.3}}, {"step": "2 H* → H2*", "times": "13/2", "rev-vdW-DF2": [-0.14, 0.15, 11.0, 11.3, 11.5], "r²SCAN+rVV10": [-0.21, 0.1, 11.5, 11.7, 11.8], "optB88-vdW": [-0.1, 0.22, 10.3, 10.7, 11.0], "RPBE": [-0.2, 0.11, 11.4, 11.6, 11.8], "bonds_at_the_saddle": "H–H 1.38 Å", "log10_prefactor": 12.6}, {"step": "H2* → H2(g)", "times": "13/2", "rev-vdW-DF2": [0.61, 0.61, 8.6, 9.6, 10.3], "r²SCAN+rVV10": [0.69, 0.69, 7.7, 8.9, 9.7], "optB88-vdW": [0.55, 0.55, 9.3, 10.1, 10.7], "RPBE": [0.38, 0.38, 11.1, 11.6, 12.0], "log10_prefactor": 15.0}]}]}, "competing_reactions": {"fastest_steps_of_each_reactant_and_ligand": {"MoCl5*": [{"step": "MoCl5* → MoCl4* + Cl*", "values": "as above"}, {"step": "MoCl5* + SiH3* → MoCl4* + SiH3Cl*", "rev-vdW-DF2": [-0.42, 0.59, 6.4, 7.5, 8.3], "r²SCAN+rVV10": [-0.47, 0.57, 6.6, 7.6, 8.4], "optB88-vdW": [-0.4, 0.59, 6.3, 7.4, 8.2], "RPBE": [-0.35, 0.66, 5.6, 6.8, 7.7], "bonds_at_the_saddle": "Mo–Cl 3.17 Å, Cl–Si 2.87 Å", "log10_prefactor": 12.7}, {"step": "MoCl5* + Si* → MoCl4* + SiCl*", "rev-vdW-DF2": [-0.11, 0.74, 5.0, 6.4, 7.4], "r²SCAN+rVV10": [-0.22, 0.79, 4.6, 6.0, 7.1], "optB88-vdW": [-0.09, 0.71, 5.4, 6.7, 7.7], "RPBE": [-0.34, 0.63, 6.3, 7.4, 8.3], "bonds_at_the_saddle": "Mo–Cl 3.80 Å, Cl–Si 2.39 Å", "log10_prefactor": 13.0}, {"step": "MoCl5* → MoCl5(g)", "rev-vdW-DF2": [5.8, 5.8, -42.3, -31.7, -24.3], "r²SCAN+rVV10": [6.05, 6.05, -44.9, -33.9, -26.1], "optB88-vdW": [5.74, 5.74, -41.6, -31.2, -23.8], "RPBE": [3.82, 3.82, -21.1, -14.3, -9.4], "log10_prefactor": 19.3}], "SiH3Cl*": [{"step": "SiH3Cl* → SiH2Cl* + H*, with no saddle by assumption", "values": "as above"}, {"step": "SiH3Cl* → SiH2Cl* + H*", "rev-vdW-DF2": [0.14, 0.18, 11.9, 12.1, 12.2], "r²SCAN+rVV10": [0.14, 0.14, 12.5, 12.7, 12.8], "optB88-vdW": [0.14, 0.23, 11.3, 11.6, 11.8], "RPBE": [0.02, 0.11, 12.5, 12.6, 12.7], "bonds_at_the_saddle": "Si–H 2.37 Å", "log10_prefactor": 13.6}, {"step": "SiH3Cl* → SiH3* + Cl*", "rev-vdW-DF2": [-0.11, 0.12, 11.6, 11.8, 11.9], "r²SCAN+rVV10": [-0.1, 0.13, 11.4, 11.6, 11.8], "optB88-vdW": [-0.15, 0.12, 11.6, 11.8, 11.9], "RPBE": [-0.18, 0.13, 11.4, 11.6, 11.8], "bonds_at_the_saddle": "Si–Cl 2.78 Å", "log10_prefactor": 12.8}, {"step": "SiH3Cl* → SiH3Cl(g)", "rev-vdW-DF2": [1.61, 1.61, -0.3, 2.6, 4.6], "r²SCAN+rVV10": [1.63, 1.63, -0.6, 2.4, 4.4], "optB88-vdW": [1.52, 1.52, 0.6, 3.3, 5.2], "RPBE": [0.71, 0.71, 9.3, 10.5, 11.3], "log10_prefactor": 16.7}]}, "the_precursor_alone": {"about": "One dose and purge of the precursor on the clean face at 400 °C, in rev-vdW-DF2's simulation.", "gases_given_off_less_taken_up_per_nm2": {"MoCl5(g)": -14000, "MoCl4(g)": 14000, "Cl2(g)": 7000, "SiCl4(g)": 10, "Cl(g)": 0.048}, "left_on_each_nm2": {"Cl*": 6.9, "MoCl5*": 0.57}, "doubt": "For its gases to leave at 400 °C, the model's crowding has to weaken their binding: MoCl4's by at least 2.4 eV and Cl2's by at least 2.4 eV. On a real face they may stay, or react in another way.", "one_of_its_routes": "MoCl5(g) → MoCl4(g) + 1/2 Cl2(g)", "steps": [{"step": "MoCl5(g) → MoCl5*", "values": "as above"}, {"step": "MoCl5* → MoCl4* + Cl*", "values": "as above"}, {"step": "MoCl4* → MoCl4(g)", "rev-vdW-DF2": [5.08, 5.08, -34.6, -25.4, -18.9], "r²SCAN+rVV10": [5.08, 5.08, -34.7, -25.4, -19.0], "optB88-vdW": [4.99, 4.99, -33.7, -24.6, -18.3], "RPBE": [3.08, 3.08, -13.3, -7.8, -4.0], "log10_prefactor": 19.3}, {"step": "2 Cl* → Cl2(g)", "times": "1/2", "note": "No minimum was found for Cl2*, whose pieces stand for it.", "rev-vdW-DF2": [4.62, 4.62, -33.6, -25.2, -19.3], "r²SCAN+rVV10": [4.88, 4.88, -36.3, -27.4, -21.2], "optB88-vdW": [4.72, 4.72, -34.6, -26.0, -20.0], "RPBE": [3.93, 3.93, -26.2, -19.0, -14.0], "log10_prefactor": 15.5}]}, "by_thermodynamics": {"about": "Each reactant's most favourable overall reaction by itself or with the film, whatever its rate, among the calculated solids and this network's gases, by rev-vdW-DF2's free energy at 300 °C.", "MoCl5": {"reaction": "1.321 MoSi2(s) + MoCl5(g) → 0.4643 Mo5Si3(s) + 5/4 SiCl4(g)", "electronic energy, and free energy at 200, 300 and 400 °C with each gas at 1 bar, in eV": {"rev-vdW-DF2": [-2.58, -2.65, -2.66, -2.68], "r²SCAN+rVV10": [-2.73, -2.8, -2.82, -2.83], "optB88-vdW": [-2.62, -2.69, -2.71, -2.72], "RPBE": [-2.53, -2.6, -2.62, -2.63]}, "agreement": "The functionals agree on the sign at 300 °C, where they differ by up to 0.20 eV, or 7% of its mean size."}, "SiH3Cl": {"reaction": "SiH3Cl(g) → 3/4 Si(s) + 1/4 SiCl4(g) + 3/2 H2(g)", "electronic energy, and free energy at 200, 300 and 400 °C with each gas at 1 bar, in eV": {"rev-vdW-DF2": [-0.21, -0.53, -0.59, -0.65], "r²SCAN+rVV10": [-0.18, -0.5, -0.56, -0.62], "optB88-vdW": [-0.17, -0.5, -0.56, -0.62], "RPBE": [-0.01, -0.33, -0.39, -0.45]}, "agreement": "The functionals agree on the sign at 300 °C, where they differ by up to 0.20 eV, or 38% of its mean size."}}, "decomposition_in_the_gas": {"method": "Single points in Gaussian bases in our DFT code, on PBE0-D3(BJ) structures, for the single steps that a search with the learned potential OrbMol-v2 found likeliest. Saddles have transition-state theory's rates, and bonds that break without one a ceiling, from rejoining at every collision. The rates are for 10 Pa of the vapour in 100 Pa of N2, and are forward ones alone, so less is lost where the products rejoin. Surfaces, chains and routes of several steps aren't counted, and can be far faster. Against 5 measured rates of silanes' and aluminium alkyls' eliminations at high pressure, the rates were off by a mean factor of 18.1 in ωB97M-V, 19.8 in PBE0-D3(BJ) and 86.0 in r²SCAN-D4. As free-energy barriers, in ωB97M-V, 8 differences between them of over 0.2 eV (0.68 on average) were 29% off, and 100% had the right sign. So ωB97M-V missed our pass mark (tenfold, with differences under 50% off and 85% right in sign). No transition metal's rate was checked, nor the slowing at low pressure. These rates aren't in the simulation.", "MoCl5": {"fastest_at_400_°C": "MoCl5 → MoCl4 + Cl", "log10 of a ceiling on the calculated channels' forward rate per second at 200, 300 and 400 °C": {"ωB97M-V": [-2.2, 0.4, 2.0], "PBE0-D3(BJ)": [-3.7, -0.8, 1.1], "r²SCAN-D4": [-5.9, -2.4, -0.1], "ωB97M(2)": [-4.0, -1.0, 0.9], "CCSD(T)": [-3.0, -0.3, 1.5]}}, "SiH3Cl": {"fastest_at_400_°C": "SiH3Cl → SiHCl + H2", "log10 of the calculated channels' forward rate per second at 200, 300 and 400 °C": {"ωB97M-V": [-16.1, -11.2, -7.7], "PBE0-D3(BJ)": [-14.9, -10.2, -6.9], "r²SCAN-D4": [-14.4, -9.8, -6.6], "ωB97M(2)": [-17.2, -12.1, -8.5], "CCSD(T)": [-16.5, -11.5, -8.0]}}}}, "simulated_growth": {"about": "Simulated every 25 °C. Growth is the metal's atoms a nm² in the last cycle, and counts from 0.15. It's unlimited, as in chemical vapour deposition, if it's over 30 or if a dose of the precursor by itself still deposits over a quarter as much after 200 to 1,900 s of it, on the shared steps, which lack any traps or routes that this cycle's add. That deposit may then still be changing, by tenfold or more. What one reactant deposits otherwise is named at about that share, and etching is a net loss of the metal. Such rates assume an endless supply of gas. Self-limited growth needn't be saturated, since the cycle may clear the residues that stop a reactant by itself. A window is where growth is self-limited, the metal's share of the deposit is within 9 at.% of the film's, the precursor doesn't go on depositing with its residues, and no foreign solid is named. One is named only if it's favoured at the end of every dose (in unlimited growth, of the precursor's), among the elements and the incomplete set of compounds, nearly all binary, that were calculated. The face also has to hold over one atom a nm² of each of its foreign elements, even if only in whole ligands, so a solid may be favoured within a window too. Of several, the one that gains most for each of its atoms is named, though another may be more stable. All four functionals put every checked deposition from a halide, a carbonyl or RuO4 too far uphill, by about half of its enthalpy's mean size, so a lack of growth, or etching, may be false even where they agree.", "doubt": "MoCl4 leaves as fast as its vapour pressure in the model allows at 50 to 75 °C in optB88-vdW. That rate is an upper bound, and the pressure can be several powers of ten off, so any etching, onset or end of growth there is unsure. Up to 400 °C the film is etched as MoCl4 in only some functionals (375 to 400 °C in RPBE), so that may be their error. In rev-vdW-DF2 at 100 to 400 °C a dose converts or removes nearly all of the main solid in the one layer within reach, so with a deeper reach it might go on.", "rev-vdW-DF2": {"outcomes": {"50 to 75 °C": "no growth of MoSi2", "100 to 300 °C": "no growth of MoSi2; a dose converts or removes nearly all of the main solid within reach, so the amounts may depend on that assumed depth", "325 to 625 °C": "self-limited growth; a dose converts or removes nearly all of the main solid within reach, so the amounts may depend on that assumed depth", "650 °C": "etching; a dose converts or removes nearly all of the main solid within reach, so the amounts may depend on that assumed depth"}, "°C": [100, 150, 200, 250, 300, 350, 400], "Mo in a cycle": [0, 0, 0, 0, 0.035, 0.92, 3.6], "Si in a cycle": [0, 0, 0, 0, 0.07, 1.8, 7.3], "Mo from the precursor alone": [0, 0, 0, 0, 0, 0, -0.018], "at_300_°C_where_the_cycles_give_no_growth": {"left_on_each_nm2": {"Si*": 16, "Cl*": 1.2, "MoCl4*": 1.0}, "most_limiting_step": "SiH2Cl* + Cl* → SiH2Cl2*, in the dose and purge of SiH3Cl. Its barrier on the bare face is 0.28 eV. Made ten times faster both ways, it raises the growth a few cycles later from 0.035 to 0.37, the most of 22 tried that pile up no residue. Over the last 20 of 200 more cycles the mean growth is 0.37 with that haste, and 0.035 without."}}, "r²SCAN+rVV10": {"outcomes": {"50 °C": "no growth of MoSi2", "75 to 450 °C": "no growth of MoSi2; a dose converts or removes nearly all of the main solid within reach, so the amounts may depend on that assumed depth", "475 to 650 °C": "self-limited growth; a dose converts or removes nearly all of the main solid within reach, so the amounts may depend on that assumed depth"}, "°C": [100, 150, 200, 250, 300, 350, 400], "Mo in a cycle": [0, 0, 0, 0, 0, 0, 0.0073], "Si in a cycle": [0, 0, 0, 0, 0, 0, 0.015], "Mo from the precursor alone": [0, 0, 0, 0, 0, 0, 0], "at_400_°C_where_the_cycles_give_no_growth": {"left_on_each_nm2": {"Si*": 16, "Cl*": 0.86}, "most_limiting_step": "MoCl* → Mo* + Cl*, in the dose and purge of MoCl5. Its barrier on the bare face is 0.96 eV. Made ten times faster both ways, it raises the growth a few cycles later from 0.0073 to 0.048, the most of 26 tried that pile up no residue. Over the last 20 of 200 more cycles the mean growth is 0.048 with that haste, and 0.0073 without. It makes a bare adatom, which real growth may not need."}}, "optB88-vdW": {"outcomes": {"50 to 75 °C": "no growth of MoSi2", "100 to 300 °C": "no growth of MoSi2; a dose converts or removes nearly all of the main solid within reach, so the amounts may depend on that assumed depth", "325 to 575 °C": "self-limited growth; a dose converts or removes nearly all of the main solid within reach, so the amounts may depend on that assumed depth", "600 to 650 °C": "etching; a dose converts or removes nearly all of the main solid within reach, so the amounts may depend on that assumed depth"}, "°C": [100, 150, 200, 250, 300, 350, 400], "Mo in a cycle": [0, 0, 0, 0, 0.15, 1.1, 5.9], "Si in a cycle": [0, 0, 0, 0, 0.3, 2.1, 12], "Mo from the precursor alone": [0, 0, 0, 0, 0, 0, -0.27], "at_300_°C_where_the_cycles_give_no_growth": {"left_on_each_nm2": {"Si*": 15, "Cl*": 1.7, "MoCl4*": 0.39}, "most_limiting_step": "SiH2Cl* + Cl* → SiH2Cl2*, in the dose and purge of SiH3Cl. Its barrier on the bare face is 0.30 eV. Made ten times faster both ways, it raises the growth a few cycles later from 0.15 to 0.52, the most of 20 tried that pile up no residue. Over the last 20 of 200 more cycles the mean growth is 0.52 with that haste, and 0.15 without."}}, "RPBE": {"outcomes": {"50 to 350 °C": "no growth of MoSi2; a dose converts or removes nearly all of the main solid within reach, so the amounts may depend on that assumed depth", "375 to 650 °C": "etching; a dose converts or removes nearly all of the main solid within reach, so the amounts may depend on that assumed depth"}, "°C": [100, 150, 200, 250, 300, 350, 400], "Mo in a cycle": [0, 0, 0, 0, -0.0086, -0.12, -0.27], "Si in a cycle": [0, 0, 0, 0, -0.017, -0.23, -0.54], "Mo from the precursor alone": [0, 0, 0, 0, -0.011, "etches all within reach", "etches all within reach"], "at_350_°C_where_the_cycles_give_no_growth": {"left_on_each_nm2": {"Si*": 14}}}, "rev-vdW-DF2, if every adsorbate crowds every other": {"50 to 100 °C": "no growth of MoSi2, with solid MoCl2 favoured", "125 to 150 °C": "no growth of MoSi2", "175 to 375 °C": "no growth of MoSi2; a dose converts or removes nearly all of the main solid within reach, so the amounts may depend on that assumed depth", "400 to 575 °C": "self-limited growth; a dose converts or removes nearly all of the main solid within reach, so the amounts may depend on that assumed depth", "600 to 650 °C": "etching; a dose converts or removes nearly all of the main solid within reach, so the amounts may depend on that assumed depth"}, "rev-vdW-DF2, if a metal atom can join or leave the film with one halogen, as at a kink": {"50 to 75 °C": "no growth of MoSi2", "100 to 175 °C": "no growth of MoSi2; a dose converts or removes nearly all of the main solid within reach, so the amounts may depend on that assumed depth", "200 to 300 °C": "self-limited growth; a dose converts or removes nearly all of the main solid within reach, so the amounts may depend on that assumed depth", "325 to 650 °C": "etching; a dose converts or removes nearly all of the main solid within reach, so the amounts may depend on that assumed depth"}}, "one_simulated_cycle": {"about": "Cycle 3 of rev-vdW-DF2's simulation at 375 °C, on each nm². Only the largest amounts are given.", "doses": [{"dose": "MoCl5", "gases_given_off_less_taken_up": {"MoCl5(g)": -9400, "MoCl4(g)": 9400, "Cl2(g)": 4700, "SiCl4(g)": 20, "SiCl2(g)": 5.2, "Cl(g)": 0.015}, "left_after_its_purge": {"Cl*": 6.8, "MoCl5*": 0.66}, "change_in_solids": {"Mo(s)": 6.1, "MoSi2(s)": -5.0}}, {"dose": "SiH3Cl", "gases_given_off_less_taken_up": {"H2(g)": 72, "SiH3Cl(g)": -50, "SiCl2(g)": 8.9, "SiCl4(g)": 8.5, "SiH2Cl2(g)": 2.8, "SiHCl3(g)": 0.38, "HCl(g)": 0.072}, "left_after_its_purge": {"Si*": 16, "Cl*": 1.1}, "change_in_solids": {"MoSi2(s)": 6.8, "Mo(s)": -6.1}}]}, "simulated_window_up_to_400_°C": {"rev-vdW-DF2": "325 to 400 °C", "r²SCAN+rVV10": "none", "optB88-vdW": "325 to 400 °C", "RPBE": "none", "agreement": "The functionals disagree on whether there is one.", "rev-vdW-DF2, if every adsorbate crowds every other": "400 °C", "rev-vdW-DF2, if a metal atom can join or leave the film with one halogen, as at a kink": "200 to 300 °C", "caveat": "Within rev-vdW-DF2's window, a long dose of the precursor by itself favours solid MoCl2. It might go on decomposing on that solid, which the model can't show, so a real window may end far lower.", "solids_within_a_cycle": "At 375 °C rev-vdW-DF2 favours solid MoCl2 after MoCl5, by 0.45 eV an atom. The model keeps such atoms on top, for another dose to remove, so a real film may be less pure, or that solid."}}